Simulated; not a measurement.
{"formula": "BiRhTe", "space_group": "P2_13", "property": "orbital make-up of the electronic states", "method": {"name": "r²SCAN, with Löwdin's projections of the states", "program": "our DFT code", "known_error": "In our tests on 61 crystals, our DFT code and VASP agreed within 0.05 eV on a centre and 1 point on a share nine times in ten, but another choice of orbitals often changes a share by 10 to 60% of itself, and typically moves a centre by 0.1 eV, or by 0.3 for an early metal's d and 0.7 for a metal's p."}, "notes": ["Our DFT code projects the states on free atoms' orbitals, made orthogonal by Löwdin's method, and our own script averages over energy, so counts and shares are approximate.", "A shell's centre is the mean energy of the middle 80% of its filled states, over all its element's atoms, and its marks are the means around their 10% and 90% points. Its count includes its share of the bonds, so a formally empty shell has one too.", "Energies are from the valence-band top, and states are counted down to −12 eV, or −17 for Bi 6s, Bi 6p, Te 5s and Te 5p. A shell may have gaps between its marks, so its centre is a mean and needn't be a level. Weight in a distant band can pull a mark far out, and the centre too.", "The shares of the highest filled and the lowest empty state are means over any states that are degenerate with them. Those within 0.3 eV can differ, since a flatter band nearby can outweigh that state.", "The rest of the states lies in shells that aren't named, such as most elements' outer s, or in no orbital, as between the atoms. Most metals' empty p shells aren't projected on, so their neighbours' counts and shares take in part of that weight.", "These states are calculated without spin–orbit coupling, which would split Bi 6p and Te 5p, and could mix or swap the make-up of the band edges.", "The remaining notes are on the crystal's structure and ground state.", "The ground state's two gaps alone don't show whether spin–orbit coupling has inverted the bands.", "Without spin–orbit coupling, the gap in r²SCAN of a compound of Pb, Bi or Po can be far wider than the real one, as it is in PbTe and Bi₂Te₃."], "values": {"filled_shells": {"Bi 6s": {"electrons_per_atom": 1.8, "centre_eV": -10.93, "lower_mark_eV": -12.6, "upper_mark_eV": -7.1}, "Bi 6p": {"electrons_per_atom": 3.0, "centre_eV": -2.96, "lower_mark_eV": -6.5, "upper_mark_eV": -0.7}, "Rh 4d": {"electrons_per_atom": 8.4, "centre_eV": -2.44, "lower_mark_eV": -4.5, "upper_mark_eV": -1.2}, "Te 5s": {"electrons_per_atom": 1.8, "centre_eV": -11.72, "lower_mark_eV": -12.9, "upper_mark_eV": -7.8}, "Te 5p": {"electrons_per_atom": 4.1, "centre_eV": -3.52, "lower_mark_eV": -5.7, "upper_mark_eV": -0.8}}, "shares_within_0.3_eV_of_the_valence_band_top_percent": {"Te 5p": 38, "Bi 6p": 36, "Rh 4d": 18, "Te 5s": 1, "Bi 6s": 1, "the rest": 6}, "shares_within_0.3_eV_of_the_conduction_band_bottom_percent": {"Rh 4d": 50, "Te 5p": 19, "Bi 6p": 17, "Bi 6s": 5, "Te 5s": 5, "the rest": 3}, "shares_of_the_highest_filled_state_percent": {"Te 5p": 40, "Bi 6p": 40, "Rh 4d": 13, "Te 5s": 1, "Bi 6s": 1, "the rest": 6}, "shares_of_the_lowest_empty_state_percent": {"Rh 4d": 61, "Bi 6p": 13, "Te 5p": 13, "Te 5s": 6, "Bi 6s": 5, "the rest": 2}}, "structure": {"cell": {"a": 6.567}, "sites": [["Bi", "4a", 0.1188, 0.1188, 0.1188], ["Rh", "4a", 0.7561, 0.7561, 0.7561], ["Te", "4a", 0.3767, 0.3767, 0.3767]], "relaxed_in": "r²SCAN", "starting_structure": "a calculated one from the Materials Project"}, "ground_state": {"method": "r²SCAN", "program": "our DFT code", "energy_above_hull_meV_per_atom": 0, "magnetic_order": "none"}, "repeats": [{"of": "the analysis of the shells", "report": ["Our own script projected VASP's r²SCAN states of our DFT code's structure on free atoms' orbitals, made orthogonal by Löwdin's method, so counts and shares are approximate.", "Filled states per atom, of the shells that this analysis covers, with their centre, and in brackets their mean energies around the 10% and the 90% mark: Bi 6s, 1.8 electrons at −10.95 eV (−12.62 to −7.12); Bi 6p, 3.0 electrons at −2.96 eV (−6.50 to −0.70); Rh 4d, 8.4 electrons at −2.44 eV (−4.45 to −1.22); Te 5s, 1.8 electrons at −11.73 eV (−12.95 to −7.89); Te 5p, 4.1 electrons at −3.52 eV (−5.75 to −0.85).", "Energies are from the valence-band top, and states are counted down to −12 eV, or −17 for Bi 6s, Bi 6p, Te 5s and Te 5p. A shell may have gaps between its marks, and a little weight in a distant band can pull either one far out."]}, {"of": "the analysis of the band edges", "report": ["Our own script projected VASP's r²SCAN states of our DFT code's structure on free atoms' orbitals, made orthogonal by Löwdin's method, so counts and shares are approximate.", "States within 0.3 eV of the valence-band top: 38% Te 5p, 36% Bi 6p, 18% Rh 4d, 1% Te 5s, 1% Bi 6s and 6% in other orbitals. The highest filled state itself is 40% Bi 6p, 40% Te 5p, 13% Rh 4d, 1% Te 5s, 1% Bi 6s and 6% in other orbitals.", "States within 0.3 eV of the conduction-band bottom: 50% Rh 4d, 19% Te 5p, 17% Bi 6p, 6% Bi 6s, 5% Te 5s and 3% in other orbitals. The lowest empty state itself is 62% Rh 4d, 13% Bi 6p, 13% Te 5p, 6% Te 5s and 5% Bi 6s.", "The analysis covers only Bi 6s, Bi 6p, Rh 4d, Te 5s and Te 5p, so any other shell, such as the s of Rh, counts among the other orbitals, however large its part."]}], "run_times": {"this_property": ["Our DFT code, r²SCAN single point with density of states (12 atoms, 5×5×5 k-mesh, 9×9×9 k-mesh for the density of states): 23 s on 16 vCPUs (AMD EPYC)."]}}